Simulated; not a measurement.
{"formula": "Cs3Ac2ScS6", "space_group": "C2/m", "property": "orbital make-up of the electronic states", "method": {"name": "r²SCAN+rVV10, with Löwdin's projections of the states", "program": "our DFT code", "known_error": "In our tests on 61 crystals, our DFT code and VASP agreed within 0.05 eV on a centre and 1 point on a share nine times in ten, but another choice of orbitals often changes a share by 10 to 60% of itself, and typically moves a centre by 0.1 eV, or by 0.3 for an early metal's d and 0.7 for a metal's p."}, "notes": ["Our DFT code projects the states on free atoms' orbitals, made orthogonal by Löwdin's method, and our own script averages over energy, so counts and shares are approximate.", "A shell's centre is the mean energy of the middle 80% of its filled states, over all its element's atoms, and its marks are the means around their 10% and 90% points. Its count includes its share of the bonds, so a formally empty shell has one too.", "Energies are from the valence-band top, and states are counted down to −12 eV, or −17 for Cs 5p, Sc 3d, Ac 6d and S 3p. A shell may have gaps between its marks, so its centre is a mean and needn't be a level. Weight in a distant band can pull a mark far out, and the centre too.", "The shares of the highest filled and the lowest empty state are means over any states that are degenerate with them. Those within 0.3 eV can differ, since a flatter band nearby can outweigh that state.", "The rest of the states lies in shells that aren't named, such as most elements' outer s, or in no orbital, as between the atoms. Most metals' empty p shells aren't projected on, so their neighbours' counts and shares take in part of that weight.", "The empty d shell of Cs isn't projected on, so the other atoms' shares take in part of that weight.", "The d shells of Sc and Ac are wide enough to take in part of the neighbours' states, so their weight in the filled states can be too high.", "The f shell of Ac is empty in the free atom, so its count is mixed in from other states, and its weight in the filled states depends much on the projection.", "These states are calculated without spin–orbit coupling, which would split Cs 5p.", "The remaining notes are on the crystal's structure and ground state.", "The gap in r²SCAN+rVV10 is typically 20 to 30% too narrow, by our tests."], "structure": {"cell": {"a": 7.375, "b": 12.761, "c": 8.394, "beta": 107.05}, "sites": [["Cs", "2a", 0, 0, 0], ["Cs", "4g", 0, 0.3293, 0], ["Sc", "2d", 0, 0.5, 0.5], ["Ac", "4h", 0, 0.1663, 0.5], ["S", "4i", 0.2614, 0, 0.6886], ["S", "8j", 0.2128, 0.3492, 0.686]], "relaxed_in": "r²SCAN+rVV10", "starting_structure": "a calculated one from the Alexandria database"}, "values": {"filled_shells": {"Cs 5p": {"electrons_per_atom": 5.9, "centre_eV": -7.76, "lower_mark_eV": -8.2, "upper_mark_eV": -7.5}, "Sc 3d": {"electrons_per_atom": 1.5, "centre_eV": null, "lower_mark_eV": null, "upper_mark_eV": -0.7}, "Ac 6d": {"electrons_per_atom": 1.8, "centre_eV": null, "lower_mark_eV": null, "upper_mark_eV": -0.6}, "Ac 5f": {"electrons_per_atom": 0.5, "centre_eV": -2.18, "lower_mark_eV": -10.4, "upper_mark_eV": -0.1}, "S 3p": {"electrons_per_atom": 4.9, "centre_eV": -1.04, "lower_mark_eV": -2.1, "upper_mark_eV": -0.2}}, "shares_within_0.3_eV_of_the_valence_band_top_percent": {"S 3p": 89, "Ac 5f": 4, "Ac 6d": 2, "the rest": 5}, "shares_within_0.3_eV_of_the_conduction_band_bottom_percent": {"Ac 6d": 37, "Sc 3d": 28, "S 3p": 5, "Ac 5f": 1, "the rest": 29}, "shares_of_the_highest_filled_state_percent": {"S 3p": 90, "Ac 5f": 7, "Ac 6d": 1, "the rest": 2}, "shares_of_the_lowest_empty_state_percent": {"Ac 6d": 40, "Sc 3d": 25, "S 3p": 4, "the rest": 31}}, "ground_state": {"method": "r²SCAN+rVV10", "program": "our DFT code", "energy_above_hull_meV_per_atom": 40, "magnetic_order": "none"}, "notes_on_the_results": {"notes": ["Part of Sc 3d lies far down, among the s bands, which pull its lower mark down to −7.1 eV, and can pull its centre too, which comes out at −1.50 eV, so neither is given as a value.", "Part of Ac 6d lies far down, among the s bands, which pull its lower mark down to −10.9 eV, and can pull its centre too, which comes out at −3.15 eV, so neither is given as a value.", "The highest energy at which Cs 5p holds most of the states is −7.42 eV, and the next band begins 4.80 eV above that."]}, "run_times": {"this_property": ["Our DFT code, r²SCAN+rVV10 single point with density of states (12 atoms, 48 k-points, 567-point k-mesh for the density of states): 45 s on 16 vCPUs (Intel Xeon)."]}}